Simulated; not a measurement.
{"formula": "Ga2Te5", "space_group": "Cc", "property": "band gap", "method": {"name": "HSE06, without phonons or spin–orbit coupling, but for the values that name the coupling", "program": "dft", "known_error": "In our tests on 150 semiconductors to which it gave 1 to 4 eV, HSE06 missed the measured gap by 0.3 eV on average, and was up to about 1 eV too narrow in ionic ones."}, "notes": ["HSE06's band edges were sought on its k-mesh, at points where the ground state's bands lie at or near their edges, and where its own levels pointed to a narrower gap. So a place that symmetry doesn't fix is usually taken from those bands, and is only rough.", "The change that spin–orbit coupling makes to the gap is from HSE06 made self-consistent with it.", "In our tests on 16 gaps under 4 eV, HSE06 with the coupling was 0.2 eV narrower than measured on average, and it can be 1 eV narrower in an ionic crystal.", "Coordinates of k are in the reciprocal axes of the conventional cell."], "caution": "The crystal's structure or ground state is in some doubt; see the notes after the results.", "structure": {"cell": {"a": 4.163, "b": 16.073, "c": 13.542, "beta": 90.15}, "sites": [["Ga", "4a", 0, 0.0042, 0], ["Ga", "4a", 0.0011, 0.3869, 0.6572], ["Te", "4a", 0.0011, 0.3083, 0.0809], ["Te", "4a", 0.001, 0.2391, 0.731], ["Te", "4a", 0.0014, 0.0139, 0.1981], ["Te", "4a", 0.4987, 0.3558, 0.9294], ["Te", "4a", 0.4996, 0.1031, 0.9584]], "relaxed_in": "r²SCAN+rVV10", "starting_structure": "a calculated one from the Open Quantum Materials Database"}, "values": {"band_gap_eV": 1.24, "gap_type": "indirect", "valence_top_at": "near k = (0.17, 0, 0.29)", "conduction_bottom_at": "zone-boundary point k = (0, 1, 0)", "least_direct_gap_eV": 1.34, "least_direct_gap_at": "zone-boundary point k = (0, 1, 0)", "band_gap_with_spin_orbit_eV": 1.12, "least_direct_gap_with_spin_orbit_eV": 1.15}, "measured": ["Measured on Ga2Te5 (I4/m): smallest direct gap 1.36 eV (film, optical absorption corrected for scattering)."], "ground_state": {"method": "r²SCAN+rVV10", "program": "dft", "energy_above_hull_meV_per_atom": 8, "band_gap_eV": 0.94, "band_gap_with_spin_orbit_eV": 0.84, "magnetic_order": "none"}, "notes_on_the_results": {"notes": ["The remaining notes are on the crystal's structure and ground state.", "The crystal's structure is within 0.1 Å of space group Cmc2_1.", "The crystal lies 8 meV per atom above another structure of this formula, one from the Materials Project in space group I4/m."]}, "run_times": {"this_property": ["HSE06 single point with band energies (14 atoms, 45 k-points, bands at 7 k-points): 68 s on 32 vCPUs (AMD EPYC).", "HSE06 single point with band energies (14 atoms, 10 k-points, bands at 4 k-points): 53 s on 16 vCPUs (Intel Xeon).", "HSE06+SOC single point with band energies (14 atoms, 10 k-points, bands at 4 k-points): 3.3 min on 32 vCPUs (Intel Xeon).", "Together these used 2.6 vCPU-hours."]}}